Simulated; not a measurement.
{"property": "the formation energy and dipole of a step, from a vicinal face", "crystal": "CoSi₂, in the fluorite structure", "terrace": "(111)", "step": "the A step (close-packed, with a square microfacet)", "vicinal_face": "(112)", "PBEsol_sizes_ang": {"terraces' width": 8.68, "step's period": 3.76, "step's height": 3.07}, "series": ["The A step (close-packed, with a square microfacet) on CoSi₂(111), by the terraces' width", "The A step (close-packed, with a square microfacet) between (111) terraces, on the (112) faces of fluorite crystals, by the crystal"], "method": "Plane-wave PAW DFT in VASP 6.6.1, in r²SCAN+rVV10, PBEsol, RPBE and LDA, with the datasets Si and Co (made for PBE), a cutoff of 400 eV and 0.3 eV of first-order Methfessel–Paxton smearing, from which the energies are extrapolated to none. In rVV10, b is 11.95. PBEsol relaxed the atoms, keeping their symmetry, until no force passed 0.010 eV/Å, with rough real-space projectors and 24 k-points in the whole zone. Each method's energy is a single point on that structure, stretched to the method's own bulk lattice, on 120 k-points in PBEsol and as dense a mesh in the others. Each slab's energy includes a small correction for the truncation of its Ewald sum. The runs have no spin. There is no spin–orbit, zero-point or thermal term. No reconstruction was tried, though some real faces and edges have one.", "definitions": "A vicinal face is a regular staircase of terraces and steps, each one layer high. The step's energy is the face's energy less that of its terraces, for each period or length of step, so it includes the steps' interaction at this spacing. The terraces' part is read from a straight line through the energies of relaxed flat slabs of 3 to 8 layers, whose single points have 867 k-points, at as many Co atoms for the area projected on the terrace. That fit, and the mean that gives the terrace's work function, weight the thicker slabs more. A layer is the three atomic planes Si–Co–Si, and the terrace ends in a whole one. The edge can end at different rows of atoms, and 3 such endings are given, from the lowest in PBEsol up. Each is the one that lacks fewest neighbours for its composition, of those in which each of the layer's planes ends in a whole row. Compositions that are off by 1.5 atoms or more in each period weren't tried, nor edges with a singly bonded atom. No edge with partly filled rows or swapped atoms was tried. An edge with more or less Si has an energy that depends on the chemical potentials. It's given midway between the limits that the pure elements set at 0 K, and at each limit, though other compounds may narrow that range. The dipole is the fall in the work function from the flat terrace's, times the face's area for each period of step and the vacuum's permittivity, and is positive with its positive end outward. Each slab was cut from the bulk crystal with a centre of inversion, so that its two faces are alike, and no atom is held. Lengths are in Å, and atoms are listed from the outermost in. Neighbours are those within 2.76 Å as cut. An atom's move and the mean change in its distances to them are from the slab as cut. Its d centre is the mean energy of its filled d states, relative to the Fermi level.", "known_errors": "This method missed our check against 13 measured step energies, some of which are free energies at high temperature. r²SCAN+rVV10's median error was 17% (PBEsol 11%, LDA 14%, RPBE 41%), within our mark of 20%, but only 61% of clearly different pairs came in the right order, where we asked for 80%. Its eight values on Cu, Ag, Pt and Pb were all within 20%, and two on TiN(100) within 31%. On Nb(110) it was five times the measured value, whose surface probably held oxygen. Its dipoles were 28% under the measured one on Cu(111), and 76% under on Pt(111). In PBEsol tests, steps' energies on Cu(111), Cu(100), Ru(0001), Mo(110) and Ir(111) stayed within ±1.5% in slabs 16 to 24 Å thick. Al's were up to 17% higher at 18 Å than at 24 Å with a denser k-mesh and wider smearing, and their dipoles were up to 3.5 times as large, or of the other sign. From 24 to 36 Å, four of Al's then stayed within ±3%, though their dipoles still moved by 10 to 28%. One on Ir(110) varied by ±9% from 18 to 30 Å, one on Pb(100) by ±10% from 18 to 24 Å, and one on Pb(111) by ±13% from 18 to 36 Å. On wide terraces of Cu and Ag, a k-mesh 1.7 times as dense each way moved them by 1 to 3%. Relaxing in each method moved those on Cu, Ru, Mo and TiN(100) by at most 0.5%. None of 13 steps found a lower structure when shaken in a cell twice as long.", "endings": [{"ending": "the first, in which the atom with fewest neighbours is Si, with 5, and each period has 1 more Si atom than the crystal and its terraces would have", "step_energy_meV_per_period": {"r²SCAN+rVV10": 853, "PBEsol": 832, "RPBE": 815, "LDA": 871}, "step_energy_meV_per_ang": {"r²SCAN+rVV10": 227.2, "PBEsol": 221.5, "RPBE": 213.9, "LDA": 233.0}, "agreement": "The methods agree on its sign, and their range is 7% of their mean.", "step_energy_at_the_Co-rich_limit_meV_per_period": {"r²SCAN+rVV10": 1177, "PBEsol": 1270, "RPBE": 1133, "LDA": 1333}, "step_energy_at_the_Si-rich_limit_meV_per_period": {"r²SCAN+rVV10": 528, "PBEsol": 395, "RPBE": 497, "LDA": 409}, "changes_in_PBEsol's_energy_per_period_in_numerical_checks": {"a slab about 13 Å thick in place of 18": "-30 meV (4%)", "a k-mesh about 1.25 times as coarse each way": "-3 meV (0%)", "the two flat slabs of the nearest thicknesses in place of the line through all": "+2 meV (0%)"}, "trial_with_spin": "In r²SCAN+rVV10, on the relaxation's k-mesh and begun with 1 μB on each transition-metal atom, the thinner slab kept no moment over 0.05 μB.", "vicinal_face's_surface_energy_J_per_m2": {"r²SCAN+rVV10": 2.24, "PBEsol": 2.037, "RPBE": 1.638, "LDA": 2.125}, "vicinal_face's_work_function_eV": {"r²SCAN+rVV10": 4.92, "PBEsol": 4.82, "RPBE": 4.72, "LDA": 4.95}, "step_dipole_debye_per_period": {"r²SCAN+rVV10": 0.335, "PBEsol": 0.287, "RPBE": 0.252, "LDA": 0.294}, "change_in_PBEsol's_dipole_on_the_thinner_slab": "+0.011 debye (4%)", "in_PBEsol": {"missing_neighbours_per_period_beyond_the_terraces'": 2.67, "fall_in_the_step's_energy_by_relaxation_meV_per_period": 106, "slab": {"face": "(112)", "atoms": {"Si": 32, "Co": 15}, "thickness_in_the_terrace's_layers": 5.6, "cell_ang": [[3.757, 0.0, 0.0], [0.0, 9.203, 0.0], [0.0, 0.0, 29.4]], "upper_face's_atoms_that_lack_neighbours": ["Si at 0.00 3.85 23.20; 5 neighbours; moved by +0.00 +0.01 -0.18; bonds -3.4%", "Co at 1.88 3.08 22.30; 7 neighbours; moved by +0.00 +0.01 +0.01; bonds -1.3%; d centre -2.40 eV", "Si at 1.88 5.31 22.22; 7 neighbours; moved by +0.00 -0.05 -0.07; bonds -2.2%", "Si at 1.88 0.82 22.20; 6 neighbours; moved by +0.00 +0.05 -0.09; bonds -1.8%", "Si at 0.00 6.94 21.27; 8 neighbours; moved by +0.00 +0.04 +0.06; bonds +0.2%", "Co at 0.00 -0.03 21.24; 7 neighbours; moved by +0.00 -0.03 +0.03; bonds -0.4%; d centre -2.22 eV"]}}}, {"ending": "the second, in which the atom with fewest neighbours is Si, with 5, and each period has no excess of either element", "step_energy_meV_per_period": {"r²SCAN+rVV10": 1217, "PBEsol": 1223, "RPBE": 1003, "LDA": 1291}, "step_energy_meV_per_ang": {"r²SCAN+rVV10": 324.4, "PBEsol": 325.6, "RPBE": 263.4, "LDA": 345.4}, "agreement": "The methods agree on its sign, and their range is 24% of their mean.", "changes_in_PBEsol's_energy_per_period_in_numerical_checks": {"a slab about 13 Å thick in place of 18": "-9 meV (1%)", "a k-mesh about 1.25 times as coarse each way": "+0 meV (0%)", "the two flat slabs of the nearest thicknesses in place of the line through all": "-25 meV (2%)"}, "trial_with_spin": "In r²SCAN+rVV10, on the relaxation's k-mesh and begun with 1 μB on each transition-metal atom, the thinner slab kept no moment over 0.05 μB.", "vicinal_face's_surface_energy_J_per_m2": {"r²SCAN+rVV10": 2.409, "PBEsol": 2.218, "RPBE": 1.723, "LDA": 2.322}, "vicinal_face's_work_function_eV": {"r²SCAN+rVV10": 4.97, "PBEsol": 4.89, "RPBE": 4.72, "LDA": 5.07}, "step_dipole_debye_per_period": {"r²SCAN+rVV10": 0.291, "PBEsol": 0.222, "RPBE": 0.255, "LDA": 0.186}, "change_in_PBEsol's_dipole_on_the_thinner_slab": "+0.007 debye (3%)", "in_PBEsol": {"missing_neighbours_per_period_beyond_the_terraces'": 2.67, "fall_in_the_step's_energy_by_relaxation_meV_per_period": 63, "slab": {"face": "(112)", "atoms": {"Si": 32, "Co": 16}, "thickness_in_the_terrace's_layers": 6.0, "cell_ang": [[3.757, 0.0, 0.0], [0.0, 9.203, 0.0], [0.0, 0.0, 28.3]], "upper_face's_atoms_that_lack_neighbours": ["Co at 0.94 4.59 22.28; 5 neighbours; moved by +0.00 -0.02 -0.01; bonds -1.5%; d centre -1.78 eV", "Si at 0.94 6.84 22.23; 5 neighbours; moved by +0.00 -0.06 -0.06; bonds -2.1%", "Si at 0.94 2.32 22.10; 6 neighbours; moved by +0.00 +0.02 -0.18; bonds -2.8%", "Si at 2.82 8.40 21.29; 8 neighbours; moved by +0.00 -0.03 +0.09; bonds +0.6%", "Si at 2.82 3.85 21.23; 9 neighbours; moved by +0.00 +0.02 +0.03; bonds -0.8%", "Co at 2.82 1.47 21.22; 7 neighbours; moved by +0.00 -0.06 +0.02; bonds -0.3%; d centre -2.21 eV"]}}}, {"ending": "the third, in which the atom with fewest neighbours is Co, with 4, and each period has 1 fewer Si atom than the crystal and its terraces would have", "step_energy_meV_per_period": {"r²SCAN+rVV10": 1562, "PBEsol": 1537, "RPBE": 1153, "LDA": 1637}, "step_energy_meV_per_ang": {"r²SCAN+rVV10": 416.3, "PBEsol": 409.1, "RPBE": 302.7, "LDA": 437.9}, "agreement": "The methods agree on its sign, and their range is 33% of their mean.", "step_energy_at_the_Co-rich_limit_meV_per_period": {"r²SCAN+rVV10": 1238, "PBEsol": 1099, "RPBE": 835, "LDA": 1175}, "step_energy_at_the_Si-rich_limit_meV_per_period": {"r²SCAN+rVV10": 1887, "PBEsol": 1975, "RPBE": 1470, "LDA": 2099}, "changes_in_PBEsol's_energy_per_period_in_numerical_checks": {"a slab about 13 Å thick in place of 18": "-37 meV (2%)", "a k-mesh about 1.25 times as coarse each way": "+0 meV (0%)", "the two flat slabs of the nearest thicknesses in place of the line through all": "-25 meV (2%)"}, "trial_with_spin": "In r²SCAN+rVV10, on the relaxation's k-mesh and begun with 1 μB on each transition-metal atom, the thinner slab kept no moment over 0.05 μB.", "vicinal_face's_surface_energy_J_per_m2": {"r²SCAN+rVV10": 2.569, "PBEsol": 2.363, "RPBE": 1.791, "LDA": 2.484}, "vicinal_face's_work_function_eV": {"r²SCAN+rVV10": 4.54, "PBEsol": 4.48, "RPBE": 4.31, "LDA": 4.67}, "step_dipole_debye_per_period": {"r²SCAN+rVV10": 0.687, "PBEsol": 0.597, "RPBE": 0.643, "LDA": 0.544}, "change_in_PBEsol's_dipole_on_the_thinner_slab": "+0.022 debye (4%)", "in_PBEsol": {"missing_neighbours_per_period_beyond_the_terraces'": 2.67, "fall_in_the_step's_energy_by_relaxation_meV_per_period": 147, "slab": {"face": "(112)", "atoms": {"Co": 16, "Si": 30}, "thickness_in_the_terrace's_layers": 6.0, "cell_ang": [[3.757, 0.0, 0.0], [0.0, 9.203, 0.0], [0.0, 0.0, 28.3]], "upper_face's_atoms_that_lack_neighbours": ["Co at 0.94 4.74 22.13; 4 neighbours; moved by +0.00 +0.14 -0.16; bonds -2.9%; d centre -1.57 eV", "Si at 0.94 2.50 22.08; 6 neighbours; moved by +0.00 +0.20 -0.21; bonds -3.3%", "Co at 2.82 1.63 21.21; 7 neighbours; moved by +0.00 +0.09 +0.01; bonds -0.5%; d centre -2.23 eV", "Si at 2.82 3.94 21.18; 9 neighbours; moved by +0.00 +0.11 -0.02; bonds -1.4%", "Si at 2.82 8.54 21.13; 6 neighbours; moved by +0.00 +0.10 -0.07; bonds -1.7%", "Co at 0.94 7.71 20.17; 7 neighbours; moved by +0.00 +0.04 +0.06; bonds -0.4%; d centre -2.18 eV", "Si at 0.94 5.46 20.05; 9 neighbours; moved by +0.00 +0.09 -0.07; bonds -1.1%"]}}}], "terrace's_surface_energy_J_per_m2": {"r²SCAN+rVV10": 1.955, "PBEsol": 1.751, "RPBE": 1.348, "LDA": 1.822}, "terrace's_work_function_eV": {"r²SCAN+rVV10": 5.29, "PBEsol": 5.13, "RPBE": 4.99, "LDA": 5.27}, "crystal's_formation_energy_eV_per_formula_unit": {"r²SCAN+rVV10": -1.3, "PBEsol": -1.75, "RPBE": -1.27, "LDA": -1.85}, "bulk_lattices_ang": {"r²SCAN+rVV10": {"a": 5.307}, "PBEsol": {"a": 5.313}, "RPBE": {"a": 5.385}, "LDA": {"a": 5.287}}, "run_times": ["r²SCAN+rVV10 fit of a bulk lattice, in VASP, 3 runs (2 to 3 atoms): 133 to 2,502 s each on 16 vCPUs (AMD EPYC, Intel Xeon).", "PBEsol fit of a bulk lattice, in VASP, 3 runs (2 to 3 atoms): 43 to 775 s each on 16 vCPUs (AMD EPYC).", "RPBE fit of a bulk lattice, in VASP, 3 runs (2 to 3 atoms): 58 to 839 s each on 16 vCPUs (AMD EPYC).", "LDA fit of a bulk lattice, in VASP, 3 runs (2 to 3 atoms): 46 to 757 s each on 16 vCPUs (AMD EPYC).", "PBEsol relaxation of a slab, in VASP, 6 runs (33 to 48 atoms): 179 to 2,785 s each on 32 vCPUs (AMD EPYC).", "r²SCAN+rVV10 single point of a slab, in VASP, 6 runs (33 to 48 atoms): 233 to 2,480 s each on 32 vCPUs (AMD EPYC, Intel Xeon).", "PBEsol relaxation of a slab, in VASP, 6 runs (9 to 24 atoms): 141 to 1,016 s each on 16 vCPUs (AMD EPYC, Intel Xeon).", "r²SCAN+rVV10 single point of a slab, in VASP, 7 runs (9 to 24 atoms): 230 to 1,472 s each on 16 vCPUs (AMD EPYC, Intel Xeon).", "PBEsol single point of a slab, in VASP, 9 runs (33 to 48 atoms): 417 to 834 s each on 32 vCPUs (AMD EPYC, Intel Xeon).", "PBEsol single point of a slab, in VASP, 6 runs (9 to 24 atoms): 120 to 585 s each on 16 vCPUs (AMD EPYC, Intel Xeon).", "RPBE single point of a slab, in VASP, 3 runs (46 to 48 atoms): 936 to 1,072 s each on 32 vCPUs (AMD EPYC).", "RPBE single point of a slab, in VASP, 6 runs (9 to 24 atoms): 90 to 521 s each on 16 vCPUs (AMD EPYC, Intel Xeon).", "LDA single point of a slab, in VASP, 3 runs (46 to 48 atoms): 777 to 1,052 s each on 32 vCPUs (AMD EPYC).", "LDA single point of a slab, in VASP, 6 runs (9 to 24 atoms): 70 to 552 s each on 16 vCPUs (AMD EPYC, Intel Xeon)."]}